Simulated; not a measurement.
{"formula": "Mg3CuZn2", "space_group": "Cmmm", "property": "Bader charges", "method": {"name": "r²SCAN, with Bader's analysis of the density", "program": "our DFT code", "known_error": "In our tests on over 100 crystals, our DFT code's and VASP's mean charges of an element differed by 0.01 e in the median, and by about 0.3 e at most, in perchlorates, where our DFT code's match a calculation with all the electrons."}, "notes": ["A Bader charge is not an oxidation state: in a salt it's usually smaller, and in an alloy it also counts how the atoms share the space.", "Our own script averages the atoms' charges, and gives any maximum of the density on a bond between two like atoms of a non-metal or metalloid to those atoms.", "Electrons between the atoms, as in an electride, count as an atom's unless the density has a maximum there."], "structure": {"cell": {"a": 4.598, "b": 13.778, "c": 3.135}, "sites": [["Mg", "2a", 0, 0, 0], ["Mg", "4i", 0, 0.3401, 0], ["Cu", "2c", 0.5, 0, 0.5], ["Zn", "4j", 0, 0.17, 0.5]], "relaxed_in": "r²SCAN", "starting_structure": "a calculated one from the Alexandria database"}, "values": {"mean_charges_e": {"Mg": 1.55, "Cu": -1.72, "Zn": -1.46}, "mean_basin_volumes_Å3": {"Mg": 6.2, "Cu": 26.9, "Zn": 26.9}}, "ground_state": {"method": "r²SCAN", "program": "our DFT code", "energy_above_hull_meV_per_atom": 81, "magnetic_order": "none"}, "run_times": {"this_property": ["Our DFT code, r²SCAN single point with Bader charges (6 atoms, 864 k-points): 18 s on 4 vCPUs (AMD EPYC)."]}}